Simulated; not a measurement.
{"material": "amorphous Zr₀.₆Si₀.₄O₁.₂₂N₀.₅₂ on GaN", "family": "amorphous insulators on GaN and silicon carbide", "design": {"channel": "GaN", "host": "Zr", "guest": "Si", "share": 0.4, "nitrogen": 0.3}, "what": "one periodic stack of amorphous Zr₀.₆Si₀.₄O₁.₂₂N₀.₅₂ and GaN(0001), with two interfaces", "formula": "Ga120Zr25H18N144O57Si17", "method": "Quenched from the melt with the learned potential PET-MAD, and partly relaxed in r²SCAN with the channel's inner planes held. The barriers use this stack's line-up, HSE06 edges for the channel, and dielectric-dependent PBE0 edges for the vibrating glass. The channel is two mirrored halves, whose backs are capped with hydrogen and face each other across a gap.", "check_against_measurements": {"summary": "Barriers for holes were compared with 18 photoemission values from three groups, mostly of simple oxides on GaN. A change of insulator within one group's values was 0.63 eV off, against 1.03 eV for predicting no change, but among the metal oxides alone it was hardly better than predicting no change. Barriers for electrons failed the same check (1.6 eV off, no better than no change), and oxynitrides, the interface's own dipole and the other properties are unchecked.", "properties": {"barrier for holes": {"bar": "missed, with an error in a change of 0.63 eV, where 0.5 was allowed and predicting no change gives 1.03", "least_change_taken_as_resolved": "0.65 eV"}}, "failed": {"barrier for electrons": "an error in a change of 1.63 eV, against a bar of 0.50 and 1.60 for predicting no change"}}, "known_limit": "Against 12 measured cases on GaN and SiC, ten of this method's conduction edges were within about 0.8 eV, as often high as low. MgO's was about 3 eV too low, and that of an oxide of Al and Ti 1.5 eV too high. So a change in the barrier for electrons between insulators was no better than predicting none.", "caveats": ["By our own rule, a cell is partly crystallised if its cations' strongest Bragg peak is over half a perfect crystal's. Glassy ones have 0.15 to 0.4 of it, and some lie between.", "The hybrid's gaps of these glasses can miss those of real films by about 2 eV either way. Silica's is 9.9 eV against a measured 8.9 (Afanas'ev and Stesmans, 2000), and MgO's barriers on GaN are 2.3 eV for holes and 0.1 for electrons, against a measured 1.2 and 2.8 (Supardan and colleagues, 2019)."], "against_photoemission": "This very pair wasn't compared. In the check's ZrO₂ on GaN, the insulator's conduction edge over the channel's valence edge is 0.32 eV below one group's measured value, and the barrier for holes is 0.75 eV above one group's measured value. Nitrogen moves the valence edge, and this design may miss by another amount.", "quench_ps": 13.8, "partly_crystallised": false, "strongest_bragg_peak_of_the_cations": 0.199, "barriers_ev": {"electrons": 1.511, "holes": 0.282}, "r2scan_gap_at_one_k_point_ev": 1.864, "largest_force_left_ev_angstrom": 0.11, "structure_from_learned_potential": {"lattice_angstrom": [[9.567, 5.524, 0.0], [-9.567, 5.524, 0.0], [0.0, 0.0, 45.804]], "sites_fractional": [["Ga", 0.998, 0.5048, 0.6163], ["Ga", 0.1665, 0.8402, 0.6131], ["Ga", 0.0, 0.009, 0.6118], ["Ga", 0.1665, 0.3333, 0.6151], ["Ga", 0.3338, 0.6688, 0.6083], ["Ga", 0.3366, 0.1682, 0.6148], ["Ga", 0.497, 0.5002, 0.6091], ["Ga", 0.6684, 0.8339, 0.6094], ["Ga", 0.4939, 0.9981, 0.6123], ["Ga", 0.6688, 0.3351, 0.6131], ["Ga", 0.8324, 0.6666, 0.6108], ["Ga", 0.8207, 0.1527, 0.6148], ["N", 0.1639, 0.668, 0.5997], ["N", 0.3299, 0.003, 0.5978], ["N", 0.1728, 0.1719, 0.5991], ["N", 0.3297, 0.4991, 0.5973], ["N", 0.5027, 0.8351, 0.5976], ["N", 0.5019, 0.3354, 0.5993], ["N", 0.6652, 0.6664, 0.5974], ["N", 0.8302, 0.9985, 0.5967], ["N", 0.6615, 0.1655, 0.5991], ["N", 0.836, 0.5019, 0.5986], ["N", 0.9959, 0.8379, 0.599], ["N", 0.9927, 0.331, 0.603], ["Ga", 0.1647, 0.6666, 0.5562], ["Ga", 0.3326, 0.0008, 0.5558], ["Ga", 0.1686, 0.1679, 0.5564], ["Ga", 0.332, 0.4987, 0.555], ["Ga", 0.5009, 0.8345, 0.555], ["Ga", 0.5, 0.3322, 0.5561], ["Ga", 0.6669, 0.6668, 0.5548], ["Ga", 0.8336, 0.0006, 0.5549], ["Ga", 0.6662, 0.1664, 0.5564], ["Ga", 0.834, 0.4998, 0.556], ["Ga", 0.9997, 0.8346, 0.556], ["Ga", 0.9988, 0.333, 0.5577], ["N", 0.0, 0.5, 0.5419], ["N", 0.1667, 0.8333, 0.5419], ["N", 0.0, 0.0, 0.5419], ["N", 0.1667, 0.3333, 0.5419], ["N", 0.3333, 0.6667, 0.5419], ["N", 0.3333, 0.1667, 0.5419], ["N", 0.5, 0.5, 0.5419], ["N", 0.6667, 0.8333, 0.5419], ["N", 0.5, 0.0, 0.5419], ["N", 0.6667, 0.3333, 0.5419], ["N", 0.8333, 0.6667, 0.5419], ["N", 0.8333, 0.1667, 0.5419], ["Ga", 0.0, 0.5, 0.4991], ["Ga", 0.1667, 0.8333, 0.4991], ["Ga", 0.0, 0.0, 0.4991], ["Ga", 0.1667, 0.3333, 0.4991], ["Ga", 0.3333, 0.6667, 0.4991], ["Ga", 0.3333, 0.1667, 0.4991], ["Ga", 0.5, 0.5, 0.4991], ["Ga", 0.6667, 0.8333, 0.4991], ["Ga", 0.5, 0.0, 0.4991], ["Ga", 0.6667, 0.3333, 0.4991], ["Ga", 0.8333, 0.6667, 0.4991], ["Ga", 0.8333, 0.1667, 0.4991], ["N", 0.1667, 0.6667, 0.4852], ["N", 0.3333, 1.0, 0.4852], ["N", 0.1667, 0.1667, 0.4852], ["N", 0.3333, 0.5, 0.4852], ["N", 0.5, 0.8333, 0.4852], ["N", 0.5, 0.3333, 0.4852], ["N", 0.6667, 0.6667, 0.4852], ["N", 0.8333, 1.0, 0.4852], ["N", 0.6667, 0.1667, 0.4852], ["N", 0.8333, 0.5, 0.4852], ["N", 0.0, 0.8333, 0.4852], ["N", 1.0, 0.3333, 0.4852], ["Ga", 0.1667, 0.6667, 0.4424], ["Ga", 0.3333, 1.0, 0.4424], ["Ga", 0.1667, 0.1667, 0.4424], ["Ga", 0.3333, 0.5, 0.4424], ["Ga", 0.5, 0.8333, 0.4424], ["Ga", 0.5, 0.3333, 0.4424], ["Ga", 0.6667, 0.6667, 0.4424], ["Ga", 0.8333, 1.0, 0.4424], ["Ga", 0.6667, 0.1667, 0.4424], ["Ga", 0.8333, 0.5, 0.4424], ["Ga", 0.0, 0.8333, 0.4424], ["Ga", 1.0, 0.3333, 0.4424], ["N", 0.0, 0.5, 0.4285], ["N", 0.1667, 0.8333, 0.4285], ["N", 0.0, 0.0, 0.4285], ["N", 0.1667, 0.3333, 0.4285], ["N", 0.3333, 0.6667, 0.4285], ["N", 0.3333, 0.1667, 0.4285], ["N", 0.5, 0.5, 0.4285], ["N", 0.6667, 0.8333, 0.4285], ["N", 0.5, 0.0, 0.4285], ["N", 0.6667, 0.3333, 0.4285], ["N", 0.8333, 0.6667, 0.4285], ["N", 0.8333, 0.1667, 0.4285], ["Ga", 0.0, 0.5, 0.3857], ["Ga", 0.1667, 0.8333, 0.3857], ["Ga", 0.0, 0.0, 0.3857], ["Ga", 0.1667, 0.3333, 0.3857], ["Ga", 0.3333, 0.6667, 0.3857], ["Ga", 0.3333, 0.1667, 0.3857], ["Ga", 0.5, 0.5, 0.3857], ["Ga", 0.6667, 0.8333, 0.3857], ["Ga", 0.5, 0.0, 0.3857], ["Ga", 0.6667, 0.3333, 0.3857], ["Ga", 0.8333, 0.6667, 0.3857], ["Ga", 0.8333, 0.1667, 0.3857], ["N", 0.1667, 0.6667, 0.3718], ["N", 0.3333, 1.0, 0.3718], ["N", 0.1667, 0.1667, 0.3718], ["N", 0.3333, 0.5, 0.3718], ["N", 0.5, 0.8333, 0.3718], ["N", 0.5, 0.3333, 0.3718], ["N", 0.6667, 0.6667, 0.3718], ["N", 0.8333, 1.0, 0.3718], ["N", 0.6667, 0.1667, 0.3718], ["N", 0.8333, 0.5, 0.3718], ["N", 0.0, 0.8333, 0.3718], ["N", 1.0, 0.3333, 0.3718], ["H", 0.3333, 1.0, 0.3495], ["H", 0.1667, 0.1667, 0.3495], ["H", 0.3333, 0.5, 0.3495], ["H", 0.5, 0.8333, 0.3495], ["H", 0.6667, 0.6667, 0.3495], ["H", 0.6667, 0.1667, 0.3495], ["H", 0.8333, 0.5, 0.3495], ["H", 0.0, 0.8333, 0.3495], ["H", 1.0, 0.3333, 0.3495], ["Ga", 0.0044, 0.5067, 0.9982], ["Ga", 0.1713, 0.837, 0.9988], ["Ga", 0.0038, 0.0019, 0.0037], ["Ga", 0.1718, 0.3434, 0.0004], ["Ga", 0.3377, 0.6801, 0.9961], ["Ga", 0.3316, 0.1669, 0.0009], ["Ga", 0.5003, 0.5037, 0.0008], ["Ga", 0.6664, 0.8348, 0.0002], ["Ga", 0.5059, 0.0102, 0.9996], ["Ga", 0.6719, 0.3361, 0.9983], ["Ga", 0.8334, 0.6654, 0.9982], ["Ga", 0.8342, 0.1707, 0.0022], ["N", 0.1704, 0.6721, 0.0136], ["N", 0.3346, 0.0043, 0.0148], ["N", 0.168, 0.1735, 0.0146], ["N", 0.3382, 0.5122, 0.0136], ["N", 0.5037, 0.8397, 0.0132], ["N", 0.5015, 0.3348, 0.0124], ["N", 0.6702, 0.6687, 0.0132], ["N", 0.8349, 0.9998, 0.0144], ["N", 0.6695, 0.1732, 0.015], ["N", 0.8353, 0.5032, 0.0129], ["N", 0.9995, 0.8305, 0.013], ["N", 0.003, 0.339, 0.0137], ["Ga", 0.1678, 0.6674, 0.0559], ["Ga", 0.3334, 0.0001, 0.0568], ["Ga", 0.1676, 0.1685, 0.0573], ["Ga", 0.3342, 0.5029, 0.0563], ["Ga", 0.4995, 0.8335, 0.0561], ["Ga", 0.5007, 0.3332, 0.0562], ["Ga", 0.6678, 0.6671, 0.0565], ["Ga", 0.8328, 0.9995, 0.0572], ["Ga", 0.6662, 0.1673, 0.057], ["Ga", 0.8338, 0.5002, 0.056], ["Ga", 0.0002, 0.8315, 0.0565], ["Ga", 0.0008, 0.3348, 0.0565], ["N", 0.0, 0.5, 0.0707], ["N", 0.1667, 0.8333, 0.0707], ["N", 0.0, 0.0, 0.0707], ["N", 0.1667, 0.3333, 0.0707], ["N", 0.3333, 0.6667, 0.0707], ["N", 0.3333, 0.1667, 0.0707], ["N", 0.5, 0.5, 0.0707], ["N", 0.6667, 0.8333, 0.0707], ["N", 0.5, 0.0, 0.0707], ["N", 0.6667, 0.3333, 0.0707], ["N", 0.8333, 0.6667, 0.0707], ["N", 0.8333, 0.1667, 0.0707], ["Ga", 0.0, 0.5, 0.1134], ["Ga", 0.1667, 0.8333, 0.1134], ["Ga", 0.0, 0.0, 0.1134], ["Ga", 0.1667, 0.3333, 0.1134], ["Ga", 0.3333, 0.6667, 0.1134], ["Ga", 0.3333, 0.1667, 0.1134], ["Ga", 0.5, 0.5, 0.1134], ["Ga", 0.6667, 0.8333, 0.1134], ["Ga", 0.5, 0.0, 0.1134], ["Ga", 0.6667, 0.3333, 0.1134], ["Ga", 0.8333, 0.6667, 0.1134], ["Ga", 0.8333, 0.1667, 0.1134], ["N", 0.1667, 0.6667, 0.1274], ["N", 0.3333, 1.0, 0.1274], ["N", 0.1667, 0.1667, 0.1274], ["N", 0.3333, 0.5, 0.1274], ["N", 0.5, 0.8333, 0.1274], ["N", 0.5, 0.3333, 0.1274], ["N", 0.6667, 0.6667, 0.1274], ["N", 0.8333, 1.0, 0.1274], ["N", 0.6667, 0.1667, 0.1274], ["N", 0.8333, 0.5, 0.1274], ["N", 0.0, 0.8333, 0.1274], ["N", 1.0, 0.3333, 0.1274], ["Ga", 0.1667, 0.6667, 0.1701], ["Ga", 0.3333, 1.0, 0.1701], ["Ga", 0.1667, 0.1667, 0.1701], ["Ga", 0.3333, 0.5, 0.1701], ["Ga", 0.5, 0.8333, 0.1701], ["Ga", 0.5, 0.3333, 0.1701], ["Ga", 0.6667, 0.6667, 0.1701], ["Ga", 0.8333, 1.0, 0.1701], ["Ga", 0.6667, 0.1667, 0.1701], ["Ga", 0.8333, 0.5, 0.1701], ["Ga", 0.0, 0.8333, 0.1701], ["Ga", 1.0, 0.3333, 0.1701], ["N", 0.0, 0.5, 0.1841], ["N", 0.1667, 0.8333, 0.1841], ["N", 0.0, 0.0, 0.1841], ["N", 0.1667, 0.3333, 0.1841], ["N", 0.3333, 0.6667, 0.1841], ["N", 0.3333, 0.1667, 0.1841], ["N", 0.5, 0.5, 0.1841], ["N", 0.6667, 0.8333, 0.1841], ["N", 0.5, 0.0, 0.1841], ["N", 0.6667, 0.3333, 0.1841], ["N", 0.8333, 0.6667, 0.1841], ["N", 0.8333, 0.1667, 0.1841], ["Ga", 0.0, 0.5, 0.2268], ["Ga", 0.1667, 0.8333, 0.2268], ["Ga", 0.0, 0.0, 0.2268], ["Ga", 0.1667, 0.3333, 0.2268], ["Ga", 0.3333, 0.6667, 0.2268], ["Ga", 0.3333, 0.1667, 0.2268], ["Ga", 0.5, 0.5, 0.2268], ["Ga", 0.6667, 0.8333, 0.2268], ["Ga", 0.5, 0.0, 0.2268], ["Ga", 0.6667, 0.3333, 0.2268], ["Ga", 0.8333, 0.6667, 0.2268], ["Ga", 0.8333, 0.1667, 0.2268], ["N", 0.1667, 0.6667, 0.2408], ["N", 0.3333, 1.0, 0.2408], ["N", 0.1667, 0.1667, 0.2408], ["N", 0.3333, 0.5, 0.2408], ["N", 0.5, 0.8333, 0.2408], ["N", 0.5, 0.3333, 0.2408], ["N", 0.6667, 0.6667, 0.2408], ["N", 0.8333, 1.0, 0.2408], ["N", 0.6667, 0.1667, 0.2408], ["N", 0.8333, 0.5, 0.2408], ["N", 0.0, 0.8333, 0.2408], ["N", 1.0, 0.3333, 0.2408], ["H", 0.3333, 1.0, 0.263], ["H", 0.1667, 0.1667, 0.263], ["H", 0.3333, 0.5, 0.263], ["H", 0.5, 0.8333, 0.263], ["H", 0.6667, 0.6667, 0.263], ["H", 0.6667, 0.1667, 0.263], ["H", 0.8333, 0.5, 0.263], ["H", 0.0, 0.8333, 0.263], ["H", 1.0, 0.3333, 0.263], ["O", 0.05, 0.9583, 0.7987], ["O", 0.2539, 0.6488, 0.8851], ["O", 0.6324, 0.27, 0.7086], ["Zr", 0.271, 0.3972, 0.7775], ["Si", 0.908, 0.2449, 0.8963], ["Zr", 0.0929, 0.6769, 0.8529], ["N", 0.8112, 0.4923, 0.7364], ["N", 0.5774, 0.2332, 0.7678], ["Zr", 0.5365, 0.695, 0.7825], ["O", 0.1181, 0.8287, 0.6514], ["N", 0.1295, 0.4569, 0.7539], ["O", 0.4565, 0.8422, 0.8111], ["Si", 0.4862, 0.5207, 0.7176], ["Si", 0.0145, 0.7995, 0.8039], ["N", 0.1487, 0.7631, 0.8083], ["N", 0.9607, 0.2543, 0.8613], ["O", 0.1231, 0.6909, 0.7453], ["Zr", 0.8526, 0.7068, 0.7344], ["O", 0.5188, 0.5077, 0.9064], ["N", 0.3798, 0.9249, 0.9077], ["O", 0.251, 0.4154, 0.907], ["O", 0.8106, 0.6385, 0.9532], ["O", 0.4067, 0.9258, 0.6474], ["N", 0.3048, 0.8697, 0.8537], ["Zr", 0.9174, 0.2848, 0.8205], ["O", 0.7207, 0.7702, 0.7496], ["O", 0.9974, 0.4168, 0.9048], ["Si", 0.3495, 0.878, 0.9448], ["Si", 0.6972, 0.9481, 0.6741], ["Si", 0.7063, 0.3134, 0.7412], ["O", 0.7733, 0.6249, 0.6505], ["O", 0.373, 0.173, 0.6543], ["O", 0.9918, 0.551, 0.6579], ["Zr", 0.8949, 0.5359, 0.9268], ["N", 0.3307, 0.7146, 0.9538], ["O", 0.2825, 0.1603, 0.9594], ["Zr", 0.3214, 0.0552, 0.8816], ["Zr", 0.1733, 0.4197, 0.8665], ["Si", 0.0882, 0.7105, 0.6751], ["N", 0.3965, 0.0305, 0.7964], ["O", 0.6923, 0.3373, 0.9578], ["N", 0.4944, 0.0219, 0.9592], ["Zr", 0.6733, 0.8961, 0.8371], ["Zr", 0.0542, 0.1984, 0.6808], ["Si", 0.3875, 0.81, 0.6704], ["N", 0.4568, 0.5224, 0.7537], ["N", 0.321, 0.2383, 0.7931], ["N", 0.0381, 0.1714, 0.7382], ["O", 0.0163, 0.9925, 0.9613], ["O", 0.1421, 0.0004, 0.9113], ["N", 0.2058, 0.3701, 0.6556], ["N", 0.0155, 0.522, 0.9571], ["O", 0.7218, 0.0607, 0.6492], ["Zr", 0.3988, 0.1818, 0.696], ["Zr", 0.7889, 0.4764, 0.6841], ["O", 0.8163, 0.1368, 0.9633], ["O", 0.66, 0.4649, 0.8353], ["Zr", 0.6685, 0.6699, 0.9318], ["N", 0.6608, 0.6052, 0.7014], ["N", 0.2916, 0.1009, 0.7407], ["O", 0.8445, 0.4118, 0.8041], ["O", 0.7063, 0.9297, 0.7884], ["Zr", 0.1581, 0.1433, 0.8222], ["Zr", 0.3603, 0.3536, 0.9328], ["O", 0.538, 0.8738, 0.6874], ["Si", 0.3246, 0.8766, 0.8158], ["Zr", 0.8608, 0.0175, 0.9408], ["Zr", 0.5716, 0.0075, 0.7785], ["Si", 0.6573, 0.6513, 0.6664], ["O", 0.0853, 0.5039, 0.8375], ["O", 0.856, 0.9457, 0.8547], ["O", 0.3585, 0.6667, 0.6497], ["O", 0.4342, 0.3626, 0.7049], ["O", 0.9167, 0.6954, 0.777], ["O", 0.7348, 0.6488, 0.8755], ["Zr", 0.1826, 0.5246, 0.9357], ["Zr", 0.9481, 0.8596, 0.8778], ["O", 0.978, 0.1635, 0.9131], ["Zr", 0.9771, 0.5358, 0.7675], ["O", 0.9908, 0.9201, 0.7348], ["O", 0.8249, 0.8509, 0.9128], ["O", 0.9832, 0.084, 0.6466], ["O", 0.7285, 0.3992, 0.9009], ["Si", 0.0067, 0.3127, 0.7354], ["N", 0.9231, 0.726, 0.8363], ["N", 0.2429, 0.7434, 0.6914], ["O", 0.2069, 0.3814, 0.9605], ["O", 0.6858, 0.8078, 0.6544], ["O", 0.2552, 0.3162, 0.8503], ["O", 0.9588, 0.688, 0.6966], ["O", 0.7437, 0.1597, 0.9054], ["O", 0.505, 0.5066, 0.9599], ["Si", 0.7392, 0.6392, 0.8393], ["O", 0.6989, 0.3494, 0.6525], ["O", 0.1443, 0.0087, 0.8568], ["O", 0.4879, 0.2074, 0.8532], ["N", 0.6522, 0.7082, 0.8215], ["O", 0.4987, 0.54, 0.6515], ["O", 0.6812, 0.0444, 0.7415], ["Si", 0.3426, 0.5207, 0.6664], ["O", 0.5322, 0.8383, 0.8709], ["Zr", 0.2772, 0.6581, 0.7322], ["Si", 0.1619, 0.0019, 0.9465], ["Si", 0.3817, 0.147, 0.7731], ["O", 0.8576, 0.3008, 0.7506], ["O", 0.6809, 0.8228, 0.9589], ["Si", 0.1294, 0.0763, 0.7315], ["Zr", 0.8164, 0.9815, 0.7459], ["O", 0.0002, 0.6913, 0.8932], ["O", 0.4424, 0.7905, 0.7561], ["O", 0.987, 0.3237, 0.7006], ["O", 0.1699, 0.113, 0.6963], ["O", 0.817, 0.9921, 0.6984], ["O", 0.0657, 0.2476, 0.8025], ["Si", 0.3813, 0.8171, 0.8804], ["Zr", 0.5762, 0.3963, 0.8791], ["N", 0.6985, 0.1351, 0.818], ["Zr", 0.5966, 0.1812, 0.9294], ["Zr", 0.6198, 0.2677, 0.8152], ["N", 0.3762, 0.5689, 0.7013], ["N", 0.1965, 0.8768, 0.9577], ["O", 0.3526, 0.5526, 0.803], ["N", 0.4389, 0.2313, 0.9093]]}, "structure_after_r2scan": {"lattice_angstrom": [[9.567, 5.524, 0.0], [-9.567, 5.524, 0.0], [0.0, 0.0, 45.804]], "sites_fractional": [["Ga", 0.9973, 0.5008, 0.6164], ["Ga", 0.1666, 0.8363, 0.6137], ["Ga", 0.9999, 0.0059, 0.6118], ["Ga", 0.1666, 0.33, 0.6155], ["Ga", 0.3337, 0.6656, 0.6088], ["Ga", 0.336, 0.165, 0.6151], ["Ga", 0.4972, 0.4975, 0.6093], ["Ga", 0.6684, 0.8309, 0.6099], ["Ga", 0.4935, 0.9944, 0.6132], ["Ga", 0.6678, 0.3321, 0.6136], ["Ga", 0.8329, 0.6638, 0.6113], ["Ga", 0.8196, 0.1487, 0.6151], ["N", 0.164, 0.6647, 0.5998], ["N", 0.33, 0.9994, 0.5982], ["N", 0.1724, 0.169, 0.5991], ["N", 0.3302, 0.4967, 0.5975], ["N", 0.5025, 0.8321, 0.5979], ["N", 0.5014, 0.3328, 0.5993], ["N", 0.6654, 0.664, 0.5975], ["N", 0.8298, 0.9956, 0.5968], ["N", 0.6609, 0.1624, 0.5995], ["N", 0.8355, 0.499, 0.5987], ["N", 0.9965, 0.8351, 0.5991], ["N", 0.9923, 0.3274, 0.6031], ["Ga", 0.1647, 0.6662, 0.5564], ["Ga", 0.3326, 0.0004, 0.5562], ["Ga", 0.1686, 0.1677, 0.5566], ["Ga", 0.332, 0.4985, 0.5552], ["Ga", 0.501, 0.8344, 0.5553], ["Ga", 0.4999, 0.3318, 0.5563], ["Ga", 0.667, 0.6667, 0.555], ["Ga", 0.8334, 0.0003, 0.5551], ["Ga", 0.6659, 0.1659, 0.5567], ["Ga", 0.834, 0.4994, 0.5562], ["Ga", 0.9998, 0.8343, 0.5562], ["Ga", 0.9986, 0.3324, 0.558], ["N", 0.0, 0.5, 0.5419], ["N", 0.1667, 0.8333, 0.5419], ["N", 0.0, 0.0, 0.5419], ["N", 0.1667, 0.3333, 0.5419], ["N", 0.3333, 0.6667, 0.5419], ["N", 0.3333, 0.1667, 0.5419], ["N", 0.5, 0.5, 0.5419], ["N", 0.6667, 0.8333, 0.5419], ["N", 0.5, 0.0, 0.5419], ["N", 0.6667, 0.3333, 0.5419], ["N", 0.8333, 0.6667, 0.5419], ["N", 0.8333, 0.1667, 0.5419], ["Ga", 0.0, 0.5, 0.4991], ["Ga", 0.1667, 0.8333, 0.4991], ["Ga", 0.0, 0.0, 0.4991], ["Ga", 0.1667, 0.3333, 0.4991], ["Ga", 0.3333, 0.6667, 0.4991], ["Ga", 0.3333, 0.1667, 0.4991], ["Ga", 0.5, 0.5, 0.4991], ["Ga", 0.6667, 0.8333, 0.4991], ["Ga", 0.5, 0.0, 0.4991], ["Ga", 0.6667, 0.3333, 0.4991], ["Ga", 0.8333, 0.6667, 0.4991], ["Ga", 0.8333, 0.1667, 0.4991], ["N", 0.1667, 0.6667, 0.4852], ["N", 0.3333, 1.0, 0.4852], ["N", 0.1667, 0.1667, 0.4852], ["N", 0.3333, 0.5, 0.4852], ["N", 0.5, 0.8333, 0.4852], ["N", 0.5, 0.3333, 0.4852], ["N", 0.6667, 0.6667, 0.4852], ["N", 0.8333, 1.0, 0.4852], ["N", 0.6667, 0.1667, 0.4852], ["N", 0.8333, 0.5, 0.4852], ["N", 0.0, 0.8333, 0.4852], ["N", 1.0, 0.3333, 0.4852], ["Ga", 0.1667, 0.6667, 0.4424], ["Ga", 0.3333, 1.0, 0.4424], ["Ga", 0.1667, 0.1667, 0.4424], ["Ga", 0.3333, 0.5, 0.4424], ["Ga", 0.5, 0.8333, 0.4424], ["Ga", 0.5, 0.3333, 0.4424], ["Ga", 0.6667, 0.6667, 0.4424], ["Ga", 0.8333, 1.0, 0.4424], ["Ga", 0.6667, 0.1667, 0.4424], ["Ga", 0.8333, 0.5, 0.4424], ["Ga", 0.0, 0.8333, 0.4424], ["Ga", 1.0, 0.3333, 0.4424], ["N", 0.0, 0.5, 0.4285], ["N", 0.1667, 0.8333, 0.4285], ["N", 0.0, 0.0, 0.4285], ["N", 0.1667, 0.3333, 0.4285], ["N", 0.3333, 0.6667, 0.4285], ["N", 0.3333, 0.1667, 0.4285], ["N", 0.5, 0.5, 0.4285], ["N", 0.6667, 0.8333, 0.4285], ["N", 0.5, 0.0, 0.4285], ["N", 0.6667, 0.3333, 0.4285], ["N", 0.8333, 0.6667, 0.4285], ["N", 0.8333, 0.1667, 0.4285], ["Ga", 0.0, 0.5, 0.3857], ["Ga", 0.1667, 0.8333, 0.3857], ["Ga", 0.0, 0.0, 0.3857], ["Ga", 0.1667, 0.3333, 0.3857], ["Ga", 0.3333, 0.6667, 0.3857], ["Ga", 0.3333, 0.1667, 0.3857], ["Ga", 0.5, 0.5, 0.3857], ["Ga", 0.6667, 0.8333, 0.3857], ["Ga", 0.5, 0.0, 0.3857], ["Ga", 0.6667, 0.3333, 0.3857], ["Ga", 0.8333, 0.6667, 0.3857], ["Ga", 0.8333, 0.1667, 0.3857], ["N", 0.1667, 0.6667, 0.3718], ["N", 0.3333, 1.0, 0.3718], ["N", 0.1667, 0.1667, 0.3718], ["N", 0.3333, 0.5, 0.3718], ["N", 0.5, 0.8333, 0.3718], ["N", 0.5, 0.3333, 0.3718], ["N", 0.6667, 0.6667, 0.3718], ["N", 0.8333, 1.0, 0.3718], ["N", 0.6667, 0.1667, 0.3718], ["N", 0.8333, 0.5, 0.3718], ["N", 0.0, 0.8333, 0.3718], ["N", 1.0, 0.3333, 0.3718], ["H", 0.3333, 1.0, 0.3495], ["H", 0.1667, 0.1667, 0.3495], ["H", 0.3333, 0.5, 0.3495], ["H", 0.5, 0.8333, 0.3495], ["H", 0.6667, 0.6667, 0.3495], ["H", 0.6667, 0.1667, 0.3495], ["H", 0.8333, 0.5, 0.3495], ["H", 0.0, 0.8333, 0.3495], ["H", 1.0, 0.3333, 0.3495], ["Ga", 0.0045, 0.5042, 0.9981], ["Ga", 0.1705, 0.8348, 0.9988], ["Ga", 0.0008, 0.9996, 0.002], ["Ga", 0.171, 0.3403, 0.0003], ["Ga", 0.3368, 0.6771, 0.9964], ["Ga", 0.3298, 0.1637, 0.0006], ["Ga", 0.4996, 0.5013, 0.0009], ["Ga", 0.6667, 0.8327, 0.9996], ["Ga", 0.5049, 0.0067, 0.9998], ["Ga", 0.6709, 0.3324, 0.9984], ["Ga", 0.8331, 0.6623, 0.9979], ["Ga", 0.8356, 0.1675, 0.003], ["N", 0.1696, 0.6701, 0.0137], ["N", 0.3343, 0.0024, 0.0148], ["N", 0.1662, 0.1701, 0.0143], ["N", 0.3375, 0.5095, 0.0137], ["N", 0.5036, 0.8368, 0.0133], ["N", 0.5004, 0.3316, 0.0124], ["N", 0.6702, 0.6664, 0.0131], ["N", 0.8338, 0.9957, 0.015], ["N", 0.6698, 0.1701, 0.015], ["N", 0.8348, 0.5002, 0.0128], ["N", 0.999, 0.8294, 0.0128], ["N", 0.0038, 0.3377, 0.014], ["Ga", 0.1675, 0.6672, 0.0559], ["Ga", 0.3334, 0.0, 0.0567], ["Ga", 0.1668, 0.1677, 0.0569], ["Ga", 0.334, 0.5026, 0.0562], ["Ga", 0.4997, 0.8332, 0.056], ["Ga", 0.5003, 0.3326, 0.056], ["Ga", 0.668, 0.6671, 0.0562], ["Ga", 0.8329, 0.9987, 0.0572], ["Ga", 0.6661, 0.167, 0.0569], ["Ga", 0.8338, 0.5001, 0.0559], ["Ga", 0.9999, 0.8316, 0.0561], ["Ga", 0.0011, 0.3349, 0.0565], ["N", 0.0, 0.5, 0.0707], ["N", 0.1667, 0.8333, 0.0707], ["N", 0.0, 0.0, 0.0707], ["N", 0.1667, 0.3333, 0.0707], ["N", 0.3333, 0.6667, 0.0707], ["N", 0.3333, 0.1667, 0.0707], ["N", 0.5, 0.5, 0.0707], ["N", 0.6667, 0.8333, 0.0707], ["N", 0.5, 0.0, 0.0707], ["N", 0.6667, 0.3333, 0.0707], ["N", 0.8333, 0.6667, 0.0707], ["N", 0.8333, 0.1667, 0.0707], ["Ga", 0.0, 0.5, 0.1134], ["Ga", 0.1667, 0.8333, 0.1134], ["Ga", 0.0, 0.0, 0.1134], ["Ga", 0.1667, 0.3333, 0.1134], ["Ga", 0.3333, 0.6667, 0.1134], ["Ga", 0.3333, 0.1667, 0.1134], ["Ga", 0.5, 0.5, 0.1134], ["Ga", 0.6667, 0.8333, 0.1134], ["Ga", 0.5, 0.0, 0.1134], ["Ga", 0.6667, 0.3333, 0.1134], ["Ga", 0.8333, 0.6667, 0.1134], ["Ga", 0.8333, 0.1667, 0.1134], ["N", 0.1667, 0.6667, 0.1274], ["N", 0.3333, 1.0, 0.1274], ["N", 0.1667, 0.1667, 0.1274], ["N", 0.3333, 0.5, 0.1274], ["N", 0.5, 0.8333, 0.1274], ["N", 0.5, 0.3333, 0.1274], ["N", 0.6667, 0.6667, 0.1274], ["N", 0.8333, 1.0, 0.1274], ["N", 0.6667, 0.1667, 0.1274], ["N", 0.8333, 0.5, 0.1274], ["N", 0.0, 0.8333, 0.1274], ["N", 1.0, 0.3333, 0.1274], ["Ga", 0.1667, 0.6667, 0.1701], ["Ga", 0.3333, 1.0, 0.1701], ["Ga", 0.1667, 0.1667, 0.1701], ["Ga", 0.3333, 0.5, 0.1701], ["Ga", 0.5, 0.8333, 0.1701], ["Ga", 0.5, 0.3333, 0.1701], ["Ga", 0.6667, 0.6667, 0.1701], ["Ga", 0.8333, 1.0, 0.1701], ["Ga", 0.6667, 0.1667, 0.1701], ["Ga", 0.8333, 0.5, 0.1701], ["Ga", 0.0, 0.8333, 0.1701], ["Ga", 1.0, 0.3333, 0.1701], ["N", 0.0, 0.5, 0.1841], ["N", 0.1667, 0.8333, 0.1841], ["N", 0.0, 0.0, 0.1841], ["N", 0.1667, 0.3333, 0.1841], ["N", 0.3333, 0.6667, 0.1841], ["N", 0.3333, 0.1667, 0.1841], ["N", 0.5, 0.5, 0.1841], ["N", 0.6667, 0.8333, 0.1841], ["N", 0.5, 0.0, 0.1841], ["N", 0.6667, 0.3333, 0.1841], ["N", 0.8333, 0.6667, 0.1841], ["N", 0.8333, 0.1667, 0.1841], ["Ga", 0.0, 0.5, 0.2268], ["Ga", 0.1667, 0.8333, 0.2268], ["Ga", 0.0, 0.0, 0.2268], ["Ga", 0.1667, 0.3333, 0.2268], ["Ga", 0.3333, 0.6667, 0.2268], ["Ga", 0.3333, 0.1667, 0.2268], ["Ga", 0.5, 0.5, 0.2268], ["Ga", 0.6667, 0.8333, 0.2268], ["Ga", 0.5, 0.0, 0.2268], ["Ga", 0.6667, 0.3333, 0.2268], ["Ga", 0.8333, 0.6667, 0.2268], ["Ga", 0.8333, 0.1667, 0.2268], ["N", 0.1667, 0.6667, 0.2408], ["N", 0.3333, 1.0, 0.2408], ["N", 0.1667, 0.1667, 0.2408], ["N", 0.3333, 0.5, 0.2408], ["N", 0.5, 0.8333, 0.2408], ["N", 0.5, 0.3333, 0.2408], ["N", 0.6667, 0.6667, 0.2408], ["N", 0.8333, 1.0, 0.2408], ["N", 0.6667, 0.1667, 0.2408], ["N", 0.8333, 0.5, 0.2408], ["N", 0.0, 0.8333, 0.2408], ["N", 1.0, 0.3333, 0.2408], ["H", 0.3333, 1.0, 0.263], ["H", 0.1667, 0.1667, 0.263], ["H", 0.3333, 0.5, 0.263], ["H", 0.5, 0.8333, 0.263], ["H", 0.6667, 0.6667, 0.263], ["H", 0.6667, 0.1667, 0.263], ["H", 0.8333, 0.5, 0.263], ["H", 0.0, 0.8333, 0.263], ["H", 1.0, 0.3333, 0.263], ["O", 0.0559, 0.9427, 0.7987], ["O", 0.2552, 0.6389, 0.8859], ["O", 0.6308, 0.2567, 0.709], ["Zr", 0.2767, 0.382, 0.7776], ["Si", 0.917, 0.2355, 0.8969], ["Zr", 0.0944, 0.6601, 0.8537], ["N", 0.8097, 0.4771, 0.7371], ["N", 0.5778, 0.2142, 0.7682], ["Zr", 0.5391, 0.6808, 0.7832], ["O", 0.1127, 0.8155, 0.6516], ["N", 0.1321, 0.4437, 0.7544], ["O", 0.4574, 0.8264, 0.8115], ["Si", 0.4887, 0.5101, 0.7179], ["Si", 0.0157, 0.783, 0.8046], ["N", 0.1469, 0.7423, 0.8086], ["N", 0.9621, 0.2402, 0.8618], ["O", 0.1193, 0.6759, 0.7456], ["Zr", 0.855, 0.6941, 0.7356], ["O", 0.5249, 0.4948, 0.9073], ["N", 0.3807, 0.9151, 0.9078], ["O", 0.2584, 0.4118, 0.9068], ["O", 0.8096, 0.6272, 0.9537], ["O", 0.4027, 0.9151, 0.6477], ["N", 0.3047, 0.8548, 0.8536], ["Zr", 0.9193, 0.2689, 0.8211], ["O", 0.7215, 0.7572, 0.7497], ["O", 0.9985, 0.4057, 0.9053], ["Si", 0.3477, 0.8717, 0.9449], ["Si", 0.6956, 0.9394, 0.6742], ["Si", 0.7059, 0.2983, 0.7415], ["O", 0.7756, 0.6202, 0.6506], ["O", 0.371, 0.1653, 0.6542], ["O", 0.9898, 0.5389, 0.6579], ["Zr", 0.8929, 0.5233, 0.9268], ["N", 0.3277, 0.7086, 0.9544], ["O", 0.2793, 0.1539, 0.9594], ["Zr", 0.3229, 0.0448, 0.8814], ["Zr", 0.1799, 0.4052, 0.8663], ["Si", 0.0856, 0.6976, 0.6753], ["N", 0.3932, 0.01, 0.796], ["O", 0.6886, 0.3248, 0.9579], ["N", 0.4947, 0.0142, 0.9593], ["Zr", 0.6734, 0.8836, 0.8375], ["Zr", 0.0557, 0.1882, 0.6813], ["Si", 0.3851, 0.8, 0.6708], ["N", 0.4623, 0.5073, 0.7542], ["N", 0.3248, 0.2229, 0.7935], ["N", 0.0379, 0.1573, 0.7387], ["O", 0.0101, 0.987, 0.9601], ["O", 0.1442, 0.9915, 0.911], ["N", 0.2072, 0.3614, 0.656], ["N", 0.0155, 0.513, 0.9571], ["O", 0.7187, 0.0513, 0.6492], ["Zr", 0.3987, 0.1713, 0.6961], ["Zr", 0.7865, 0.4659, 0.6848], ["O", 0.8344, 0.1339, 0.9647], ["O", 0.6607, 0.4519, 0.8352], ["Zr", 0.6697, 0.6619, 0.9322], ["N", 0.662, 0.5934, 0.7014], ["N", 0.2931, 0.0898, 0.7405], ["O", 0.8465, 0.3978, 0.8051], ["O", 0.7061, 0.9147, 0.7885], ["Zr", 0.16, 0.1272, 0.8221], ["Zr", 0.3623, 0.3466, 0.933], ["O", 0.5365, 0.8649, 0.6875], ["Si", 0.3229, 0.8579, 0.8159], ["Zr", 0.8473, 0.0129, 0.937], ["Zr", 0.5707, 0.9923, 0.7789], ["Si", 0.6585, 0.6433, 0.6668], ["O", 0.0906, 0.4893, 0.8382], ["O", 0.8536, 0.9297, 0.8558], ["O", 0.3584, 0.6578, 0.6501], ["O", 0.4341, 0.3525, 0.705], ["O", 0.9151, 0.6797, 0.7778], ["O", 0.7341, 0.6301, 0.8759], ["Zr", 0.184, 0.5181, 0.9355], ["Zr", 0.9516, 0.8472, 0.8781], ["O", 0.9954, 0.161, 0.9133], ["Zr", 0.9766, 0.5204, 0.7684], ["O", 0.9918, 0.9065, 0.7349], ["O", 0.8291, 0.8382, 0.9132], ["O", 0.9825, 0.077, 0.6468], ["O", 0.7311, 0.3759, 0.9005], ["Si", 0.0082, 0.2993, 0.7362], ["N", 0.9244, 0.7131, 0.8369], ["N", 0.2398, 0.7308, 0.6916], ["O", 0.2106, 0.3791, 0.9606], ["O", 0.6851, 0.7997, 0.6548], ["O", 0.258, 0.2965, 0.8513], ["O", 0.957, 0.6734, 0.6972], ["O", 0.7548, 0.1361, 0.9086], ["O", 0.5056, 0.5006, 0.9603], ["Si", 0.7412, 0.626, 0.8396], ["O", 0.6911, 0.3415, 0.6531], ["O", 0.145, 0.9937, 0.8566], ["O", 0.4928, 0.1933, 0.8536], ["N", 0.6547, 0.6965, 0.8221], ["O", 0.4997, 0.5326, 0.6517], ["O", 0.6786, 0.0293, 0.7415], ["Si", 0.3439, 0.5121, 0.667], ["O", 0.534, 0.8276, 0.8718], ["Zr", 0.2744, 0.6454, 0.7327], ["Si", 0.1565, 0.9958, 0.9464], ["Si", 0.3824, 0.1304, 0.7732], ["O", 0.859, 0.2875, 0.751], ["O", 0.6797, 0.8167, 0.9587], ["Si", 0.1297, 0.0631, 0.7318], ["Zr", 0.8144, 0.9676, 0.7457], ["O", 0.9995, 0.6759, 0.8937], ["O", 0.4404, 0.7726, 0.7565], ["O", 0.9891, 0.312, 0.7013], ["O", 0.1688, 0.1007, 0.6965], ["O", 0.8161, 0.9829, 0.6982], ["O", 0.0689, 0.2327, 0.8031], ["Si", 0.3818, 0.8062, 0.8807], ["Zr", 0.5823, 0.3855, 0.8794], ["N", 0.7009, 0.1203, 0.8185], ["Zr", 0.597, 0.1708, 0.9293], ["Zr", 0.6224, 0.2546, 0.8156], ["N", 0.3793, 0.5603, 0.7019], ["N", 0.1954, 0.873, 0.9578], ["O", 0.357, 0.5337, 0.8037], ["N", 0.4412, 0.2205, 0.9096]]}, "definitions": "The barrier for holes is the channel's valence edge less the insulator's, and that for electrons is the insulator's conduction edge less the channel's. By our own rule, the glass's valence edge passes over one filled level for every 20 anions, which in oxides usually puts it 0.2 to 0.7 eV under the highest, and with nitrogen can put it further. Its conduction edge passes over up to as many empty levels that are spread over fewer than ten atoms.", "run_times": ["r²SCAN and HSE06 on the channel's crystal (4 atoms): 11 s on 16 vCPUs (Intel Xeon).", "melt, quench and vibrations of the glass with PET-MAD, 6 runs (110 atoms): 3,071 to 3,466 s each on 4 vCPUs (AMD EPYC).", "r²SCAN relaxation of the glass in the DFT code, 6 runs (110 atoms): 198 to 617 s each on 16 vCPUs (AMD EPYC, Intel Xeon).", "levels of the glass in the DFT code, once with HSE06 and twice with dielectric-dependent PBE0, 6 runs (110 atoms): 205 to 353 s each on 16 vCPUs (AMD EPYC, Intel Xeon).", "melt and quench of the insulator on the channel with PET-MAD, 10 runs (291 atoms): 1,126 to 1,804 s each on 16 vCPUs (AMD EPYC, Intel Xeon).", "r²SCAN relaxation of the stack in the DFT code, 10 runs (381 atoms): 379 to 1,571 s each on 16 vCPUs (Intel Xeon)."]}